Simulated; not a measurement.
{"formula": "BN", "space_group": "P6_3/mmc", "property": "point defect", "of": {"defect": "N vacancy"}, "method": {"name": "HSE06 supercell at one k-point, with the atoms held where r²SCAN+rVV10 left them after a search in PBEsol, and corrected for its size", "program": "VASP 6.6.1, with our DFT code for the band gap and the permittivities, and pydefect 0.10.1 for the correction", "known_error": "Seven anion vacancies' levels were 0.5 eV from measured ones on average."}, "notes": ["Charges from +3 to −1 were calculated, in a supercell of 96 atoms whose images lie 10.0 Å apart. There, at one mean-value k-point, away from Γ, VASP relaxed twelve defect structures with PBEsol, and then, with r²SCAN+rVV10, the best at each charge that the defect held. A relaxation stops, often at its first step in the second functional, once it is predicted to gain under 4 meV more in the first or 8 meV in the second, and that gain is counted. One that runs out of steps may have up to 50 meV left. The size correction (after Kumagai and Oba) uses a static permittivity of 3.0 to 6.3 by axis.", "The remaining notes are on the crystal's structure and ground state.", "A crystal with this formula and space group has been made, but this one began from another, predicted structure, and needn't have the same arrangement of atoms.", "The gap in r²SCAN+rVV10 is typically 20 to 30% too narrow, by our tests."], "caution": "Some of these results are doubtful; see the notes after them.", "structure": {"cell": {"a": 2.5, "c": 6.587}, "sites": [["B", "2b", 0, 0, 0.25], ["N", "2c", "1/3", "2/3", 0.25]], "relaxed_in": "r²SCAN+rVV10", "starting_structure": "a calculated one from the Alexandria database"}, "values": {"host_band_gap_eV": 4.87, "stable_charges": [1, 0, -1], "transition_levels": [{"charges": "+1/0", "above_valence_band_eV": 3.25, "below_conduction_band_eV": 1.62}, {"charges": "0/-1", "above_valence_band_eV": 4.27, "below_conduction_band_eV": 0.6}]}, "ground_state": {"method": "r²SCAN+rVV10", "program": "our DFT code", "energy_above_hull_meV_per_atom": 0, "magnetic_order": "none"}, "notes_on_the_results": {"notes": ["The perfect crystal gains by a distortion that a defect or a carrier set off in another calculation, so it is probably unstable at 0 K, and these numbers are for the undistorted form.", "VASP then ran HSE06 on three of the defect's structures and on the perfect cell, with the atoms held. Those are the states that were stable in r²SCAN or might become so, and the hybrid hasn't tested any other charge. The valence-band top is the perfect cell's highest level, moved by r²SCAN's step from its k-point to the true top, and the gap of 4.9 eV is HSE06's by our DFT code.", "As the Fermi level rises through the gap, the defect's charge goes from +1 to 0, then −1. (+1/0) lies 3.25 eV above the valence-band top and 1.62 eV below the conduction-band bottom. (0/−1) lies 4.27 eV above the valence-band top and 0.60 eV below the conduction-band bottom.", "Counting from the valence-band top, the study from r²SCAN+rVV10's energies, in the same gap, has (+1/0) at 3.17 eV; (0/−1) at 4.28 eV.", "At a charge of +1, its 3 nearest B (at first 1.44 Å away) move by under 0.05 Å on average. At a charge of 0, with one unpaired electron and 53% of the atoms' spin on three B, its 3 nearest B (at first 1.44 Å away) move about 0.1 Å inwards. At a charge of −1, its 3 nearest B (at first 1.44 Å away) move about 0.25 Å inwards.", "HSE06 often makes so wide a gap too narrow, by a few tenths of an eV or, in the widest, by over 2 eV, so levels may lie further from one edge or both than is given, and one just inside the true gap may be missed."]}, "run_times": {"this_property": ["Our DFT code, r²SCAN single point, 2 runs (4 atoms): 3 s (324 k-points) and 4 s (1,350 k-points) on 4 vCPUs (AMD EPYC).", "Our DFT code, r²SCAN single point with band energies, 4 runs (4 atoms, 324 k-points): from 3 s (bands at 15 k-points) to 5 s (bands at 158 k-points) on 4 vCPUs (AMD EPYC), summing to 15 s.", "Our DFT code, HSE06 single point with band energies (4 atoms, 192 k-points, bands at 5 k-points): 9 s on 16 vCPUs (AMD EPYC).", "Our DFT code, r²SCAN single point with band energies (4 atoms, 720 k-points, bands at 4 k-points): 4 s on 4 vCPUs (AMD EPYC).", "Our DFT code, r²SCAN DFPT Γ-point phonons, permittivity and Born charges with their ground state (4 atoms, 324 k-points, further k-points of its own for the field's response): 11 s on 4 vCPUs (AMD EPYC).", "pydefect, finite-size charge corrections, 13 runs: 2 to 4 s each on 4 vCPUs, summing to 32 s.", "Its runs, timed or not, include those on the perfect crystal, and the semilocal search for the defect's structures."]}}